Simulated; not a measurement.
{"formula": "Fe5O3F7", "space_group": "P1", "property": "relaxed structure and formation energy", "method": {"name": "r²SCAN+U (U = 2.5 eV on Fe)", "program": "dft", "known_error": "On oxides and halides with a U in our tests, it missed measured formation enthalpies by 0.03 eV per atom and volumes by 1% on average. Its competing phases and elements may have used any of our builds. Put on one zero, their energies agreed within 0.13 meV per atom in nine of ten, but about one magnetic run in fifty ended in another state."}, "notes": ["A learned potential took the relaxation's first steps, and DFT finished it. No distortion of lower symmetry was looked for, except any that an order of spins or orbitals brings, so the crystal may be unstable against one.", "The hull is built from a list of measured and predicted phases of these elements, in the same method. Most of those were relaxed by a learned potential and then loosely by DFT, which in a few left the potential's cell as it was.", "The energies of the metals with a U, and of O₂, F₂ and Cl₂, each have a shift that is fitted to measured formation enthalpies.", "In our tests on fluorides of Cr and Co, the method favoured the metal's higher valence by about 0.2 eV per metal atom, which bears on the energy above the hull.", "A label such as Fe1 counts that element's sites, in the structure's order.", "The formation energy is relative to Fe's fitted energy, O₂'s fitted energy and F₂'s fitted energy.", "In our tests on five chlorides and bromides, the gap in r²SCAN with a U was up to 1.5 eV too narrow. We have tested no fluoride, whose gap may be several eV too narrow.", "r²SCAN+U can choose the wrong magnetic order, or give one to a crystal that really has none."], "caution": "Some of these results are doubtful; see the notes after them.", "values": {"formation_energy_eV_per_atom": -2.25, "energy_above_hull_meV_per_atom": 36, "band_gap_eV": 0.97, "gap_is_direct": true, "least_direct_gap_eV": 0.97, "density_g_per_cm3": 4.44, "volume_Å3_per_atom": 11.47, "magnetic_order": "ferrimagnetic", "kind_of_order_is_decided_in_this_method": true, "net_moment_μB_per_formula_unit": 0.0, "dimensions_of_bonding": 3, "is_polar": true, "nearest_neighbours_Å": {"Fe–O": 1.84, "Fe–F": 1.97}, "neighbours": {"Fe1, Fe3, Fe4, Fe6, Fe8, Fe9 and Fe10": "2 O at 1.84 to 2.04 Å and 4 F at 1.97 to 2.20 Å [FeO₂F₄ octahedron, uneven bonds, angles 78 to 112°]", "Fe2 and Fe5": "1 O at 1.93 to 1.95 Å and 5 F at 2.09 to 2.12 Å [FeOF₅ octahedron, angles 77 to 101°]", "Fe7": "2 O at 1.88 and 1.93 Å and 4 F at 2.00 to 2.11 Å [FeO₂F₄ octahedron, angles 80 to 96°]", "O1, O2, O3, O4, O5 and O6": "3 Fe at 1.84 to 2.04 Å", "F1, F2, F4, F5, F6, F7, F13 and F14": "3 Fe at 1.97 to 2.14 Å", "F3, F8, F9, F10 and F11": "3 Fe at 2.03 to 2.19 Å", "F12": "3 Fe (1 at 2.09, 1 at 2.13 and 1 at 2.20 Å)"}, "shortest_distances_of_other_pairs_Å": {"Fe–Fe": 3.0}, "lowest_mixture_of_other_formulas": [{"formula": "FeF2", "space_group": "P4_2/mnm", "share_of_atoms": 0.4, "formation_energy_eV_per_atom": -2.537, "structure_is_from": "the Materials Project"}, {"formula": "Fe2O3", "space_group": "R-3c", "share_of_atoms": 0.333, "formation_energy_eV_per_atom": -1.703, "structure_is_from": "the Materials Project"}, {"formula": "FeF3", "space_group": "R-3c", "share_of_atoms": 0.267, "formation_energy_eV_per_atom": -2.638, "structure_is_from": "the Materials Project"}], "energy_above_that_mixture_meV_per_atom": 36}, "structure": {"cell": {"a": 4.7, "b": 4.7, "c": 15.573, "alpha": 89.67, "beta": 90.06, "gamma": 90}, "sites": [["Fe", "1a", 0, 0, 0], ["Fe", "1a", 0.0006, 0.9938, 0.2077], ["Fe", "1a", 0.44, 0.5037, 0.9143], ["Fe", "1a", 0.4508, 0.5466, 0.1088], ["Fe", "1a", 0.4528, 0.5036, 0.7068], ["Fe", "1a", 0.4461, 0.4979, 0.4994], ["Fe", "1a", 0.4735, 0.5253, 0.307], ["Fe", "1a", 0.9419, 0.0668, 0.4138], ["Fe", "1a", 0.9941, 0.048, 0.8074], ["Fe", "1a", 0.9936, 0.046, 0.6083], ["O", "1a", 0.1493, 0.2147, 0.5078], ["O", "1a", 0.1586, 0.2122, 0.7074], ["O", "1a", 0.1724, 0.2211, 0.9003], ["O", "1a", 0.2879, 0.7071, 0.0082], ["O", "1a", 0.2934, 0.7049, 0.2091], ["O", "1a", 0.6604, 0.3323, 0.397], ["F", "1a", 0.1653, 0.2292, 0.3119], ["F", "1a", 0.1911, 0.2167, 0.1063], ["F", "1a", 0.2491, 0.7416, 0.3972], ["F", "1a", 0.2571, 0.7204, 0.6045], ["F", "1a", 0.267, 0.7201, 0.8118], ["F", "1a", 0.6672, 0.3169, 0.8132], ["F", "1a", 0.6651, 0.3072, 0.6053], ["F", "1a", 0.6776, 0.3127, 0.0084], ["F", "1a", 0.6824, 0.315, 0.2061], ["F", "1a", 0.7627, 0.8053, 0.8949], ["F", "1a", 0.7575, 0.8232, 0.5077], ["F", "1a", 0.7677, 0.8182, 0.7055], ["F", "1a", 0.7679, 0.8308, 0.3134], ["F", "1a", 0.7812, 0.8062, 0.1053]], "relaxed_in": "r²SCAN+U (U = 2.5 eV on Fe)", "before_relaxation": {"source": "a calculated one from the Materials Project", "space_group": "P1", "cell": {"a": 4.784, "b": 4.789, "c": 15.747, "alpha": 89.99, "beta": 89.96, "gamma": 89.85}, "sites": [["Fe", "1a", 0, 0, 0], ["Fe", "1a", 0.0002, 0.9849, 0.2067], ["Fe", "1a", 0.4433, 0.501, 0.9126], ["Fe", "1a", 0.4557, 0.5387, 0.1079], ["Fe", "1a", 0.4592, 0.4978, 0.7054], ["Fe", "1a", 0.4608, 0.4918, 0.4989], ["Fe", "1a", 0.4732, 0.5177, 0.3058], ["Fe", "1a", 0.947, 0.0588, 0.4122], ["Fe", "1a", 0.9967, 0.0414, 0.8051], ["Fe", "1a", 0.9989, 0.0401, 0.6057], ["O", "1a", 0.1446, 0.1973, 0.5059], ["O", "1a", 0.1581, 0.1987, 0.7049], ["O", "1a", 0.176, 0.2129, 0.8983], ["O", "1a", 0.2911, 0.6958, 0.0079], ["O", "1a", 0.3, 0.6927, 0.2093], ["O", "1a", 0.6571, 0.3256, 0.3963], ["F", "1a", 0.1682, 0.2144, 0.3104], ["F", "1a", 0.1927, 0.2089, 0.1068], ["F", "1a", 0.2519, 0.7239, 0.3972], ["F", "1a", 0.2635, 0.7107, 0.6022], ["F", "1a", 0.2696, 0.7103, 0.8103], ["F", "1a", 0.6693, 0.3111, 0.8119], ["F", "1a", 0.6714, 0.2988, 0.6048], ["F", "1a", 0.6749, 0.3112, 0.0089], ["F", "1a", 0.6836, 0.3092, 0.205], ["F", "1a", 0.7657, 0.7995, 0.8952], ["F", "1a", 0.767, 0.8219, 0.5072], ["F", "1a", 0.7719, 0.813, 0.7059], ["F", "1a", 0.774, 0.8203, 0.3128], ["F", "1a", 0.7818, 0.8014, 0.1044]]}}, "notes_on_the_results": {"notes": ["Through its 1 to 2 O and 4 to 5 F, each Fe shares edges with 2 Fe, and corners with 8 Fe (Fe–O/F–Fe 120 to 147°).", "No other structure of this formula was found to lie lower.", "Its opposed Fe moments are equal, as in an antiferromagnet, and it counts as ferrimagnetic only because no symmetry relates their sites.", "Occupations of the d shells' natural orbitals, out of 1 for each spin, with U = 2.5 eV on Fe: Fe1, majority 1.00 × 2, 0.99 × 2, 0.97 and minority 0.97, 0.13, 0.07, 0.05, 0.04; Fe2, majority 1.00 × 3, 0.99, 0.98 and minority 0.99, 0.12, 0.06, 0.04 × 2; Fe3, majority 1.00, 0.99 × 4 and minority 0.25, 0.19, 0.15, 0.13, 0.07; Fe4, majority 1.00 × 2, 0.99 × 3 and minority 0.24, 0.21, 0.13, 0.10, 0.09. Other sites are left out.", "The electrons with a U may settle in several states, and this is the lowest that a search found in this cell.", "The band gap is direct, at the zone-boundary point k = (0.5, 0.5, 0). Both edges of the gap belong to the spin of the positive moments. The conduction bands are as low at a point near k = (0.33, 0.33, 0.33), to within 0.01 eV. Here k is in the reciprocal axes of the conventional cell."]}, "run_times": {"relaxation_and_ground_state": ["The learned potential PET-OMat, first guess at the structure, which DFT may not use (30 atoms): 10 s on 4 vCPUs (AMD EPYC).", "r²SCAN+U single point, 72 runs: from 13 s (30 atoms, 16 k-points, spin-polarised, light settings) to 4.3 min (60 atoms, 36 k-points, spin-polarised, light settings) on 16 vCPUs, summing to 1.8 h.", "r²SCAN+U search for the lowest filling of the orbitals, 2 runs (30 atoms, 9 k-points, spin-polarised, light settings): 1.9 to 15 min each on 4 vCPUs (Intel Xeon).", "r²SCAN+U relaxation, 7 runs (spin-polarised): from 52 s (30 atoms, 48 k-points, 7 steps) to 8.3 min (60 atoms, 36 k-points, 8 steps) on 16 vCPUs, summing to 28 min.", "r²SCAN+U single point with band energies, 2 runs (30 atoms, 112 k-points, spin-polarised): 96 s (bands at 196 k-points) and 2.2 min (bands at 67 k-points) on 16 vCPUs.", "Together these used 38 vCPU-hours."]}}